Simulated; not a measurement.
{"film": "amorphous In–Zn oxide (In:Zn = 5:1)", "defect": "a proton", "series": "Protons in whole cells of amorphous In–Ga–Zn oxides, from film to film", "method": "Plane-wave PAW DFT in our DFT code, at the one k-point (¼, ¼, ¼) and at the film's own fixed lattice. r²SCAN found the structures, with the middle of a smooth cutoff at 330 eV in the searches and then at 540 eV. HSE06, DD-PBE0 and HISS are single points at those structures, at 510 eV. DD-PBE0 has 1/ε∞ = 0.244 of exact exchange, by the film's calculated ε∞, and HISS is a double range-separated hybrid. An even number of electrons was relaxed without spin, and then tested for a lower magnetic state in r²SCAN, but not in the hybrids. \"HSE06, relaxed\" has each structure converged again in HSE06. The search alone was at the k-point (½, ½, ½). A site is named by the metals about its O in the perfect film. The proton was relaxed from three starts on every O, and from more on the lower ones, with no anneal of the film. The hydride was relaxed in holes throughout the cell, and again about the lowest. A minimum or a hop wasn't kept if its atoms that move over 0.5 Å are 20 or more, and form a chain across the cell, and so join their own images. A glass can relax for good when it's disturbed. So at low or limiting minima the defect was undone and the film relaxed, and any gain of over 0.05 eV was added back there, and at each minimum that is nearer to that film than to the first. That test can miss a gain, so a low site may still owe some of its depth to one. It can also find a gain that a form hadn't taken, which puts that form too high. At −1, H was also searched throughout the cell as a hydroxyl beside two electrons that metals trap, mostly by drawing two metals together as the O between them made way. That search was at (¼, ¼, ¼), and passed over any form whose undoing left the glass itself lower. Each such form has its own correction for images. It had no hops, so how fast it arises is unknown. The table's energies are r²SCAN single points at 540 eV on the search's structures. An O's lowest minimum may also be one that the search for hops came upon, and the low sites were searched hardest. The cell's lowest were relaxed again at 540 eV. A linear fit of ours, of the hybrids' energies to interatomic distances, then picked any further minima of charge +1 that a hybrid might put under the lowest, and up to three of those were converged too. One was passed over if it lay in another relaxed film, or if its own or a neighbour's undoing showed a gain in r²SCAN, or by that fit one of over half its depth in a hybrid. No value is the fit's. A formation energy has the Fermi level at the same method's conduction edge, with the atoms at rest, counts O from ½O₂ and H from ½H₂, and has Kumagai and Oba's correction for a charge's images, as the mean over the cell's converged structures at that charge. The level is the Fermi level at which the lowest forms that were found at the two charges tie, wherever they lie in the cell. It's counted from that edge, so one in the gap is negative. Lengths, charges and harmonic wavenumbers are r²SCAN's. In, Ga and Zn count as bonded to O within 2.65, 2.35 and 2.5 Å, and to H within 2.45, 2.2 and 2.25. A bond to O is broken or made if it passes that by 0.15 Å on both sides.", "film's_making": "The film is modelled by 7 cubic, periodic and stoichiometric cells of 174 atoms, with no surface and no hydrogen of their own. A learned potential cooled each from a melt, at 30 K/ps from 1,900 to 700 K, at no pressure. Most compositions were cooled more slowly, but those like this one then tend to crystallise. 1 more of this film's cells was dropped for beginning to crystallise. r²SCAN relaxed the cells to zero pressure, though a cube keeps a shear stress of about 1 GPa, and aged them: it put a vacancy (neutral, and +2) or a proton at each O, or a hydride beside each metal atom, relaxed, undid that and relaxed again, and kept any form that was over 0.04 eV lower with no O–O or metal–metal bond. A wider search can still find lower ones. A sputtered or ALD film isn't made so, and its structure may differ.", "known_errors": "In six cells of different compositions, r²SCAN's search for the proton went on with more starts at every O and about 70% more hops, which lowered the lowest site in one, by 0.06 eV. An anneal by a learned potential, of 32 ps at up to 900 K, then led to a deeper site in two, by 0.12 and 0.18 eV (9 and 15% of the long-range barrier), or in all six, by up to 0.5, if changes that span the cell count. None of those cells was of lowered density. Some of a site's depth in a hybrid may be a gain of the film's that r²SCAN lacks. The remaining tests were of defects at single sites in such films. Forms in five compositions were relaxed again in cells eight times as large, in r²SCAN at the lower cutoff and with no new search. Some bare vacancies then gave their electrons to the band, and fell by 0.4 to 1.5 eV (30% of r²SCAN's gap or more), so the small cell can hold forms that a film wouldn't. They were all three neutral ones whose filled level lay within 0.3 eV of the conduction edge, three of 13 from there to 0.7, and seven of nine at +1 within 0.6, but none of 13 deeper forms. With electrons kept at the defect, 39 levels moved by 0.05 eV (root mean square; 4% of that gap), and 81 formation energies by 0.06, but 20 others, in which more than five atoms move over 0.5 Å, by 0.18 (15%). At the same structures, 16 r²SCAN levels differed in VASP by 0.04 eV, and 40 formation energies by 0.07 (root mean squares; 3 and 5% of the gap). From each method's conduction edge, 29 levels lay on average 0.57 eV higher in r²SCAN than in the RPA with G₀W₀'s edge, and 0.40 higher in HSE06 (19 and 14% of G₀W₀'s gap). DD-PBE0's and HISS's differed from the RPA's by 2 and 5% of it (root mean squares), though their gaps are 17% wider. Those tests were made before the hydroxyl was searched at −1. With about twice the starts its energy stayed within 0.05 eV at 17 of 24 sites, fell at six, by up to 0.3 eV (about 25% of r²SCAN's gap), and rose at one, by 0.4. A site then also starts from the whole cell's other minima, which lowered about one in eight, by a median of 0.3 eV and up to 1.2. Others may be missed by as much. In cells eight times as large, 20 forms with two electrons trapped beside one H were relaxed again too. Five of the nine whose filled level lay over r²SCAN's conduction edge or within 0.3 eV of it gave them to the band, but none of 11 deeper ones. With their electrons kept, their levels moved by 0.05 eV (root mean square; 3% of r²SCAN's gap). With the hydroxyl, 13 r²SCAN levels differed in VASP by 0.02 eV (2% of the gap), and 11 lay on average 0.57 eV over the RPA's, HSE06's 0.36 over, DD-PBE0's 0.04 under and HISS's 0.06 over (19, 12, 1 and 2% of G₀W₀'s gap). The correction for images puts its whole charge at the H, which by a model of two point charges lowers its level by about 0.02 eV.", "lab_check": "We found no measured thermodynamic level or formation energy of this defect in an amorphous film, so those and their trends with composition are unchecked. r²SCAN and HSE06 make H a shallow donor in crystalline ZnO, In₂O₃ and β-Ga₂O₃, as H or muonium is observed to be, while DD-PBE0 and HISS put its (+1/−1) level 0.3 eV under β-Ga₂O₃'s conduction edge. In dense amorphous InGaZnO₄ each method makes the lowest H⁺ stabler than the lowest H⁻ up to the conduction edge, in all eight cells, and in HSE06 no neutral atom was stable at any of 58 sites, as measured carriers and muons imply. A hydroxyl beside two trapped electrons, which was searched after that check, is stabler than the cell's lowest H⁺ at the edge in one of them in DD-PBE0 and HISS, and in none in r²SCAN or HSE06. With no bar set, H⁻'s filled level there (at the 50 or so sites where it stood out from the valence band) was on average 27% shallower in HSE06 than a measured state that grows with H but may be OH's, and 3 to 6% deeper in HISS and DD-PBE0. Five of hydrogen's harmonic wavenumbers in crystalline ZnO and In₂O₃ were 5.3% from measured ones in r²SCAN (root mean square, with the stretches' anharmonicity taken out), which just misses our bar of 5%. HSE06's gap of amorphous InGaZnO₄ is 21% under measured ones, and DD-PBE0's and HISS's are 8 to 9% over.", "cell": {"name": "cell 3", "atoms": "In60 Zn12 O102", "side_Å": 13.24, "film's_density_g/cm³": 6.63, "defects_per_cm³": "4e+20"}, "table_in_r²SCAN": {"columns": "the O and its metals; and at its lowest minimum, H's distances to that O and to the next in Å, the furthest move of an atom of the film in Å, and the energy. Energies are in eV, over the table's lowest.", "rows": ["72 In4 1.009 1.61 0.9 0.69", "73 In4 1.008 1.68 0.9 0.55", "74 In4 0.984 1.95 0.5 1.55", "75 In4 0.985 1.96 0.5 1.39", "76 In4 0.994 1.78 0.8 0.53", "77 In3 0.995 1.80 1.0 0.21", "78 In2Zn 1.006 1.67 0.5 0.33", "79 In4 0.992 1.62 0.6 1.59", "80 In3Zn 0.989 1.95 0.9 0.66", "81 In2Zn 0.970 2.77 0.2 1.29", "82 In3Zn 1.005 1.61 0.9 0.74", "83 In4 0.992 1.72 0.5 0.93", "84 In4 1.000 1.60 0.5 1.25", "85 In2Zn2 1.056 1.51 0.9 0.83", "86 In3 0.972 2.38 0.8 0.41", "87 In3 0.987 1.81 1.6 0.31", "88 In4 0.987 1.82 0.6 1.47", "89 In4 1.028 1.49 0.7 1.50", "90 In2Zn2 0.971 2.06 1.7 0.37", "91 In4 0.978 1.96 0.5 0.76", "92 In3Zn2 0.970 2.00 0.7 1.25", "93 In4 0.999 1.75 0.7 1.37", "94 In4 1.018 1.51 1.2 0.40", "95 In4 0.973 2.04 0.5 0.90", "96 In3 0.973 2.26 0.6 1.15", "97 In4 1.000 1.71 0.5 1.20", "98 In4 0.989 1.73 0.5 1.14", "99 In4 1.027 1.50 1.1 0.63", "100 In3Zn 1.006 1.66 1.1 0.78", "101 In4 0.996 1.88 0.6 0.99", "102 In3Zn 0.976 2.30 1.0 1.35", "104 In4 1.023 1.58 0.4 1.46", "105 In2Zn 0.968 2.18 1.1 0.00", "106 In4 1.033 1.51 0.8 0.71", "108 In3 0.973 2.35 0.9 1.13", "109 In3 0.982 1.97 0.8 0.19", "110 In4 0.997 1.73 0.9 0.60", "111 In4 0.995 1.59 0.6 0.86", "112 In3 0.978 2.06 1.5 0.47", "113 In3Zn 1.005 1.70 0.7 0.54", "114 In3Zn 0.997 1.74 0.7 0.35", "115 In3 0.970 2.19 0.3 1.10", "116 In4 0.998 1.61 0.6 1.29", "117 In3 1.010 1.55 0.6 0.62", "118 In4 1.022 1.62 0.3 0.54", "119 In4 1.023 1.54 0.7 1.94", "120 InZn3 1.018 1.55 0.5 0.52", "121 In3Zn 0.973 2.04 0.3 1.16", "122 In4 1.005 1.74 1.5 0.88", "123 In4 1.004 1.60 0.7 1.34", "124 In3Zn 0.974 2.02 0.6 1.17", "125 In4 1.006 1.67 0.7 0.90", "126 In4 0.992 2.00 0.6 0.98", "127 In4 1.011 1.69 1.0 0.38", "128 In4 1.087 1.35 0.8 1.39", "129 In3 1.001 1.63 0.7 0.73", "130 In3Zn 0.992 1.80 0.9 0.30", "131 In3 0.969 2.51 0.2 0.56", "132 InZn3 1.006 1.53 2.6 0.86", "133 In4 0.976 2.06 0.8 1.26", "134 In3 0.984 2.03 1.1 0.42", "135 In4Zn 1.009 1.61 1.0 1.21", "136 In3Zn 0.976 1.93 0.7 1.27", "137 In2Zn 0.986 1.75 0.5 0.47", "138 In3Zn 1.025 1.58 0.8 0.95", "139 In3Zn 0.977 2.15 1.4 0.81", "140 In2Zn2 0.991 1.79 1.1 0.44", "141 In3 1.005 1.64 0.9 0.50", "142 In3 0.974 2.03 0.6 0.31", "143 In2Zn2 0.986 1.72 1.5 0.57", "144 In2Zn 0.974 2.20 0.4 0.84", "145 In3Zn 0.978 2.15 0.5 1.41", "146 In3 0.971 2.17 0.2 0.30", "147 InZn3 1.015 1.59 0.7 0.54", "148 In2Zn2 1.004 1.73 1.3 0.80", "149 In3 1.006 1.69 0.8 0.70", "150 InZn2 0.973 2.29 0.3 0.40", "151 In3Zn 0.979 2.01 1.4 0.86", "152 In4 1.034 1.46 0.6 0.65", "153 In4 1.016 1.57 1.0 0.90", "154 In3 0.977 1.83 0.6 1.40", "155 In4 1.005 1.74 0.9 0.86", "156 In4 0.990 1.68 0.5 1.13", "157 In4 0.977 1.89 0.7 0.50", "158 In4 1.027 1.52 0.5 1.19", "159 In3 0.992 1.76 0.6 0.35", "160 In4 1.006 1.65 1.1 0.31", "161 In4 0.982 2.08 1.1 1.23", "162 In3Zn 0.966 2.38 0.5 1.46", "163 In4 0.978 2.02 0.8 1.28", "164 In2Zn 0.992 1.75 0.2 0.17", "165 In3Zn 0.971 2.45 0.5 0.64", "166 In2Zn2 0.991 1.82 0.6 1.40", "167 In4 1.013 1.67 0.6 1.26", "168 In4 0.978 2.00 0.4 1.25", "169 In4 0.991 1.80 1.6 0.61", "170 In4 0.981 1.84 1.0 0.88", "171 In4 1.000 1.72 1.0 0.49", "172 In4 0.976 1.98 0.7 1.08", "173 In3 0.975 2.08 0.3 0.91"], "mean_eV": 0.85, "standard_deviation_eV": 0.4, "mean_by_metals_eV": {"In2Zn": "0.52 at 6 sites", "In3": "0.62 at 19 sites", "InZn3": "0.64 at 3 sites", "In2Zn2": "0.73 at 6 sites", "In3Zn": "0.90 at 16 sites", "In4": "1.00 at 47 sites"}}, "O_on_which_no_minimum_was_kept": {"InZn3": 1, "In2Zn": 1}, "cell's_gap_eV": {"r²SCAN": 0.94, "HSE06": 1.91, "DD-PBE0": 2.54, "HISS": 2.8, "HSE06, relaxed": 2.0}, "lowest_at_charge_+1": [{"site": "O 105 (In2Zn)", "its_metals_in_the_perfect_film_(and_how_many_O_each_has)": "Zn at 1.92 Å (4 O), In at 2.12 Å (5 O), In at 2.20 Å (6 O)", "hydrogen_is": "a hydroxyl", "hydrogen": [{"nearest_O_Å": 0.968, "next_O_Å": 2.18, "between_those_O_Å": 2.67, "nearest_O's_metals": "Zn at 2.01 Å (4 O), In at 2.17 Å (5 O)", "Bader_charge_e": 0.58}], "H's_wavenumbers_cm⁻¹": [3709, 806, 698], "film's_change": {"furthest_move": "O by 1.14 Å", "move_over_0.5_Å": "1 O and 1 In", "bonds_broken": "2 In–O", "bonds_made": "2 In–O"}, "atoms_within_3.5_Å_xyz": "H 0.00 0.00 0.00; O -0.84 -0.35 -0.33; O 1.55 -1.51 -0.20; Zn -0.25 -1.06 -2.12; O 1.67 1.74 -0.32; In -2.06 1.31 -1.03; In 2.80 0.13 0.52; O 1.72 0.27 2.28; In 0.48 -2.83 0.89; O -1.30 0.52 -2.91; O 1.53 -0.55 -3.02; In 0.62 2.06 2.68; O -2.83 1.84 0.79", "formation_energy_eV": {"r²SCAN": -1.81, "HSE06": -1.7, "DD-PBE0": -1.42, "HISS": -1.39, "HSE06, relaxed": -1.65}}, {"site": "O 105 (In2Zn)", "its_metals_in_the_perfect_film_(and_how_many_O_each_has)": "Zn at 1.92 Å (4 O), In at 2.12 Å (5 O), In at 2.20 Å (6 O)", "hydrogen_is": "a hydroxyl", "hydrogen": [{"nearest_O_Å": 0.99, "next_O_Å": 1.64, "between_those_O_Å": 2.6, "nearest_O's_metals": "Zn at 1.99 Å (5 O), In at 2.21 Å (5 O)", "Bader_charge_e": 0.59}], "H's_wavenumbers_cm⁻¹": [3177, 1121, 924], "film's_change": {"furthest_move": "O by 0.96 Å", "move_over_0.5_Å": "3 O and 1 In", "bonds_broken": "2 In–O", "bonds_made": "2 In–O and 1 Zn–O"}, "atoms_within_3.5_Å_xyz": "H 0.00 0.00 0.00; O 0.93 0.32 -0.15; O -1.59 -0.09 0.39; In 0.03 2.19 -0.90; In -1.38 -2.10 0.46; Zn 1.83 -0.26 -1.83; In -1.09 1.10 2.29; O -0.84 2.62 0.91; O -0.26 -0.73 2.87; O 0.78 1.34 -2.72; O 0.65 -3.04 0.72; O -1.91 1.84 -1.85; In 2.42 -1.93 1.01; In -3.28 0.73 -0.57; O 3.42 -0.66 -0.22", "formation_energy_eV": {"r²SCAN": -1.78, "HSE06": -1.68, "DD-PBE0": -1.4, "HISS": -1.35, "HSE06, relaxed": -1.63}}], "lowest_H⁻_at_charge_−1,_from_168_starts": [{"hydrogen_is": "H on metal", "hydrogen": [{"nearest_O_Å": 2.64, "its_metals": "In at 1.77 Å (5 O), In at 1.89 Å (5 O)", "Bader_charge_e": -0.41}], "H's_wavenumbers_cm⁻¹": [1808, 790, 557], "film's_change": {"furthest_move": "O by 0.79 Å", "move_over_0.5_Å": "1 O and 1 Zn", "bonds_broken": "1 In–O and 1 Zn–O", "bonds_made": "1 Zn–O"}, "atoms_within_3.5_Å_xyz": "H 0.00 0.00 0.00; In -0.63 -0.91 1.39; In -0.40 1.12 -1.46; O 2.61 0.25 -0.31; O 0.88 0.51 2.46; O 0.89 -1.31 -2.14; O 0.63 2.61 -0.16; O -2.04 -0.14 -1.86; In 2.17 1.72 1.05; O -1.24 -2.68 0.35; O -2.91 -0.34 0.87; O -2.07 2.28 -0.40; O 1.36 1.62 -2.59; O 0.58 -2.37 2.49", "formation_energy_eV": {"r²SCAN": 0.89, "HSE06": 0.82, "DD-PBE0": 0.53, "HISS": 0.44, "HSE06, relaxed": 0.77}}, {"hydrogen_is": "H on metal", "hydrogen": [{"nearest_O_Å": 2.665, "its_metals": "In at 1.89 Å (6 O), In at 1.92 Å (5 O)", "Bader_charge_e": -0.43}], "H's_wavenumbers_cm⁻¹": [1317, 1159, 671], "film's_change": {"furthest_move": "O by 0.67 Å", "move_over_0.5_Å": "1 O", "bonds_made": "1 In–O and 1 Zn–O"}, "atoms_within_3.5_Å_xyz": "H 0.00 0.00 0.00; In -0.61 0.35 1.76; In -0.62 1.45 -1.09; O -1.98 1.68 0.58; O 1.94 0.25 1.93; O 1.16 2.51 -0.34; O -1.87 -0.06 -2.14; O -0.12 -1.60 2.39; O -2.57 -0.95 1.20; O 0.80 -1.75 -2.37; Zn 0.39 -3.03 -1.01; O 0.55 1.24 -2.93; O -1.50 -2.88 -0.41; In -2.98 -1.22 -0.82; O 3.11 0.37 -1.15; In 2.10 -1.82 1.90; O 2.18 -2.62 -0.06; O 0.20 2.22 2.65", "formation_energy_eV": {"r²SCAN": 1.02, "HSE06": 0.97, "DD-PBE0": 0.68, "HISS": 0.62, "HSE06, relaxed": 0.91}}], "level_(+1/−1)_with_H⁻_alone_at_−1,_from_the_conduction_edge_eV": {"r²SCAN": 1.35, "HSE06": 1.26, "DD-PBE0": 0.97, "HISS": 0.91, "HSE06, relaxed": 1.21}, "methods_agree_on_its_sign": true, "lowest_hydroxyls_beside_two_trapped_electrons_at_charge_−1,_from_393_starts": [{"hydrogen_is": "a hydroxyl", "hydrogen": [{"nearest_O_Å": 0.971, "next_O_Å": 2.4, "between_those_O_Å": 3.28, "nearest_O's_metals": "In at 2.12 Å (6 O), In at 2.37 Å (5 O)", "Bader_charge_e": 0.58}], "trapped_electrons": {"of_the_highest_filled_level": "In with 4 O has 19% (and gains 0.58 e), In with 4 O has 17% (and gains 0.51 e)", "closest_of_those_metals": "In–In at 2.78 Å, against 3.33 in the perfect film"}, "H's_wavenumbers_cm⁻¹": [3656, 803, 613], "film's_change": {"furthest_move": "O by 1.67 Å", "move_over_0.5_Å": "13 O and 2 In", "bonds_broken": "11 In–O", "bonds_made": "12 In–O and 1 Zn–O"}, "atoms_within_3.5_Å_xyz": "H 0.00 0.00 0.00; O 0.12 0.70 -0.66; O -1.01 -0.87 2.00; In 1.40 0.07 -2.22; O 1.27 1.36 1.89; O -0.10 -2.69 -0.66; In -0.63 1.06 2.54; In 1.49 2.45 0.18; O 2.65 -1.40 -1.29; In -3.14 0.03 -1.04; In -1.37 -2.87 0.96; In 2.79 -1.86 0.75", "formation_energy_eV": {"r²SCAN": -0.57, "HSE06": -0.73, "DD-PBE0": -1.03, "HISS": -1.12, "HSE06, relaxed": -0.77}, "notes": ["Here, in r²SCAN, the highest filled level lies over the conduction edge or within 0.3 eV of it, so in a larger cell the band may take its electrons.", "The film doesn't go back once this form is undone, but in r²SCAN stays 0.44 eV over where it began, which could hide a gain of its own."]}, {"hydrogen_is": "a hydroxyl", "hydrogen": [{"nearest_O_Å": 1.003, "next_O_Å": 1.68, "between_those_O_Å": 2.64, "nearest_O's_metals": "In at 2.12 Å (6 O), In at 2.24 Å (4 O), In at 2.50 Å (6 O)", "Bader_charge_e": 0.62}], "trapped_electrons": {"of_the_highest_filled_level": "In with 5 O has 19% (and gains 0.55 e), In with 4 O has 16% (and gains 0.42 e)", "closest_of_those_metals": "In–In at 2.81 Å, against 3.72 in the perfect film"}, "H's_wavenumbers_cm⁻¹": [2954, 1119, 980], "film's_change": {"furthest_move": "In by 1.61 Å", "move_over_0.5_Å": "4 In, 7 O and 1 Zn", "bonds_broken": "5 In–O and 2 Zn–O", "bonds_made": "7 In–O and 1 Zn–O"}, "atoms_within_3.5_Å_xyz": "H 0.00 0.00 0.00; O 0.18 0.99 0.02; O -0.84 -1.45 0.05; Zn -0.93 -0.99 1.94; In -0.27 1.71 -1.92; In 2.06 1.86 0.89; O 0.87 -1.67 2.24; In -1.62 2.10 1.35; O -0.80 0.77 2.76; O -1.72 0.31 -2.41; In -2.68 -0.98 -0.91; O -2.99 0.51 0.71; O 1.38 0.66 -2.74; In 2.20 -1.10 -2.05; In 0.23 -3.20 0.52; O 1.96 -2.60 -0.58; O 3.31 -0.22 -0.43", "formation_energy_eV": {"r²SCAN": -0.27, "HSE06": -0.48, "DD-PBE0": -0.77, "HISS": -0.83, "HSE06, relaxed": -0.59}, "notes": ["Here, in r²SCAN, the highest filled level lies over the conduction edge or within 0.3 eV of it, so in a larger cell the band may take its electrons.", "Converging it again in HSE06 moved an atom by 0.6 Å, to another structure, whose energy is the one given.", "The film doesn't go back once this form is undone, but in r²SCAN stays 0.10 eV over where it began, which could hide a gain of its own."]}], "that_level_with_the_lower_of_H⁻_and_a_hydroxyl_beside_two_trapped_electrons_eV": {"r²SCAN": 0.62, "HSE06": 0.48, "DD-PBE0": 0.2, "HISS": 0.14, "HSE06, relaxed": 0.44}, "methods_agree_on_that_one's_sign": true, "note_on_it": "In r²SCAN it rests on a shallow trap, whose electrons the band may take in a larger cell.", "notes": ["The defect was undone at 43 minima of charge +1, and gains of up to 0.63 eV were added back at 14 of all 390."], "run_times": ["rough r²SCAN relaxations of a search, in our DFT code, 184 runs (174 to 175 atoms): 148 to 3,111 s each on 4 vCPUs (AMD EPYC, Intel Xeon).", "r²SCAN single points at the search's sites, with the search for lower states, in our DFT code, 5 runs (175 atoms): 24 to 163 s each on one H100.", "r²SCAN relaxation and single point, in our DFT code, 14 runs (174 to 175 atoms): 196 to 854 s each on 8 vCPUs (AMD EPYC, Intel Xeon).", "single points in HSE06, DD-PBE0, HISS, with the search for lower states, in our DFT code, 22 runs (174 to 175 atoms): 40 to 75 s each on one H100.", "HSE06 relaxation and single point, in our DFT code, 12 runs (174 to 175 atoms): 23 to 40 s each on one H100.", "rough r²SCAN relaxations of a search, in our DFT code (174 atoms): 53 s on 8 vCPUs (AMD EPYC).", "single points in r²SCAN, HSE06, DD-PBE0, HISS, with the search for lower states, in our DFT code (174 atoms): 148 s on one H100.", "single points in HSE06, with the search for lower states, in our DFT code (174 atoms): 44 s on one H100.", "the whole cell's rough r²SCAN force constants, by finite differences, in our DFT code, 17 runs (175 atoms): 151 to 293 s each on one H100.", "r²SCAN saddle search and single point, in our DFT code, 10 runs (175 atoms): 212 to 956 s each on 8 vCPUs (AMD EPYC, Intel Xeon).", "HSE06 saddle search and single point, in our DFT code, 9 runs (175 atoms): 33 to 52 s each on one H100.", "the molecule H₂ in each method, in our DFT code (2 atoms): 63 s on one H200.", "r²SCAN force constants by finite differences, in our DFT code, 11 runs (175 atoms): 173 to 1,860 s each on 8 vCPUs (AMD EPYC, Intel Xeon)."]}